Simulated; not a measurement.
{"formula": "Na3PaSe4", "space_group": "Cmmm", "property": "relaxed structure and formation energy", "method": {"name": "r²SCAN+rVV10", "program": "dft", "known_error": "On compounds of Pa to Cm in our tests, with or without rVV10, it missed over 50 measured formation enthalpies by 0.07 to 0.08 eV per atom and 147 volumes by 2.2% on average. Its competing phases and elements may have used any of our builds. Put on one zero, their energies agreed within 0.13 meV per atom in nine of ten, but about one magnetic run in fifty ended in another state."}, "notes": ["A learned potential took the relaxation's first steps, and DFT finished it. No distortion of lower symmetry was looked for, except any that an order of spins or orbitals brings, so the crystal may be unstable against one.", "The values with spin–orbit coupling rest on a further run, with no atom moved. All the others leave it out. With Pa to Cm we haven't tested the coupling's effect on the formation energy against measurement, and it can differ much between functionals and between programs.", "The hull is built from a list of measured and predicted phases of these elements, in the same method. Most of those were relaxed by a learned potential and then loosely by DFT, which in a few left the potential's cell as it was.", "In our tests the cohesive energies of Th to Cm missed by up to 1 eV per atom.", "A label such as Na1 counts that element's sites, in the structure's order.", "The formation energy is relative to bcc Na, tetragonal Pa and trigonal Se.", "Few compounds of Pa have been made, so a missing competing phase is likelier than usual.", "Protactinium has no stable isotope, so this crystal is radioactive.", "The gap in r²SCAN+rVV10 is typically 20 to 30% too narrow, by our tests.", "With spin–orbit coupling a gap in r²SCAN+rVV10 is usually too narrow, so it needn't be nearer the real one than the gap without."], "values": {"formation_energy_eV_per_atom": -1.499, "energy_above_hull_meV_per_atom": 28, "cohesive_energy_eV_per_atom": 4.13, "band_gap_eV": 1.41, "gap_is_direct": false, "least_direct_gap_eV": 1.49, "density_g_per_cm3": 5.03, "volume_Å3_per_atom": 25.42, "magnetic_order": "none", "formation_energy_with_spin_orbit_eV_per_atom": -1.508, "band_gap_with_spin_orbit_eV": 1.2, "least_direct_gap_with_spin_orbit_eV": 1.29, "dimensions_of_bonding": 3, "is_polar": false, "nearest_neighbours_Å": {"Pa–Se": 2.69, "Na–Se": 2.9}, "neighbours": {"Na1": "6 Se (4 at 3.08 and 2 at 3.10 Å) [NaSe₆ octahedron, angles 86 to 94°]", "Na2": "6 Se (2 at 2.90 and 4 at 2.97 Å) [NaSe₆ octahedron, angles 84 to 96°]", "Pa": "6 Se (2 at 2.69 and 4 at 2.85 Å) [PaSe₆ octahedron, angles 85 to 95°]", "Se1": "2 Pa at 2.85 Å and 4 Na (2 at 2.90 and 2 at 3.08 Å)", "Se2": "1 Pa at 2.69 Å and 5 Na (4 at 2.97 and 1 at 3.10 Å)"}, "lowest_mixture_of_other_formulas": [{"formula": "Na5PaSe5", "space_group": "C2/m", "share_of_atoms": 0.688, "formation_energy_eV_per_atom": -1.422, "structure_is_from": "OQMD"}, {"formula": "Na2PaSe3", "space_group": "C2/m", "share_of_atoms": 0.188, "formation_energy_eV_per_atom": -1.581, "structure_is_from": "OQMD"}, {"formula": "PaSe3", "space_group": "P2_1/m", "share_of_atoms": 0.125, "formation_energy_eV_per_atom": -1.356, "structure_is_by_analogy": true}], "energy_above_that_mixture_meV_per_atom": -56}, "structure": {"cell": {"a": 8.341, "b": 11.581, "c": 4.211}, "sites": [["Na", "2a", 0, 0, 0], ["Na", "4f", 0.25, 0.25, 0.5], ["Pa", "2b", 0.5, 0, 0], ["Se", "4h", 0.2702, 0, 0.5], ["Se", "4i", 0, 0.2679, 0]], "relaxed_in": "r²SCAN+rVV10", "before_relaxation": {"source": "a calculated one from the Open Quantum Materials Database", "space_group": "Cmmm", "cell": {"a": 8.404, "b": 11.673, "c": 4.241}, "sites": [["Na", "2a", 0, 0, 0], ["Na", "4f", 0.25, 0.25, 0.5], ["Pa", "2b", 0.5, 0, 0], ["Se", "4h", 0.2723, 0, 0.5], ["Se", "4i", 0, 0.269, 0]]}}, "notes_on_the_results": {"notes": ["Through its 6 Se, Na1 shares edges with 10 Na and 2 Pa, and corners with 6 Pa. Through its 6 Se, Na2 shares edges with 8 Na and 4 Pa, and corners with 6 Na (Na–Se–Na 172 to 173°). Through its 6 Se, Pa shares edges with 10 Na and 2 Pa, and corners with 6 Na.", "The crystal lies 28 meV per atom above another structure of this formula, one built by analogy with a form of Li₃PaSe₄, in space group P2/c. That structure has a formation energy of −1.528 eV per atom and 25.7 Å³ per atom, and is listed with 16 atoms in its primitive cell. On its own mesh of k-points, that structure's gap is 1.7 eV in r²SCAN+rVV10.", "The relaxed crystal is itself among the listed phases, one from OQMD.", "No moments survive from a start with parallel spins.", "The band gap is indirect, from a point near k = (0, 0.5, 0) to the zone-boundary point k = (0, 1, 0.5). The least direct gap lies at the zone-boundary point k = (0, 1, 0.5). Here k is in the reciprocal axes of the conventional cell."]}, "run_times": {"relaxation_and_ground_state": ["The learned potential PET-MAD, first guess at the structure, which DFT may not use (8 atoms): 10 s on 4 vCPUs (AMD EPYC).", "r²SCAN+rVV10 single point, 3 runs (8 atoms): from 8 s (32 k-points) to 13 s (224 k-points) on 4 vCPUs (Intel Xeon), summing to 33 s.", "r²SCAN+rVV10 relaxation (8 atoms, 54 k-points, 6 steps): 18 s on 4 vCPUs (Intel Xeon).", "r²SCAN+rVV10 single point with band energies, 2 runs (8 atoms, 54 k-points): 11 s (bands at 22 k-points) and 14 s (bands at 78 k-points) on 4 vCPUs (Intel Xeon).", "r²SCAN+rVV10+SOC single point with band energies, 2 runs (8 atoms, 32 k-points): 6 s (with a search for the band edges over many further k-points) and 11 s (bands at 11 k-points) on 16 vCPUs.", "Together these used 10 vCPU-minutes."]}}